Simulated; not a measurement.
{"formula": "CuGaTeS", "space_group": "Cc", "property": "self-trapping of a carrier as a small polaron", "of": {"carrier": "electron"}, "method": {"name": "r²SCAN supercell at one k-point, searched from several distortions in PBEsol, with the carrier's self-interaction avoided by taking its energy from an orbital of the distorted, neutral cell and its forces from a run with a twentieth of it, and corrected for the cell's size", "program": "VASP 6.6.1, with our DFT code for the permittivities, and pydefect 0.10.1 for the correction", "known_error": "In 34 cases in oxides and halides, of which only three were free holes, it agreed with measurement on whether a carrier traps itself."}, "notes": ["A starting distortion around a single atom was calculated for Ga and Cu, and for no other element.", "The values leave out spin–orbit coupling.", "The remaining notes are on the crystal's structure and ground state.", "r²SCAN puts Cu's and Ag's filled d levels too high, so such a compound's gap is typically 0.6 to 1.1 eV too narrow, and can close."], "values": {"trapping_energy_eV": 0.0}, "structure": {"cell": {"a": 8.021, "b": 8.025, "c": 6.854, "beta": 124.91}, "sites": [["Cu", "4a", 0, 0.1517, 0], ["Ga", "4a", 0.0433, 0.3916, 0.4996], ["Te", "4a", 0.1456, 0.1189, 0.7502], ["S", "4a", 0.1524, 0.3752, 0.2495]], "relaxed_in": "r²SCAN", "starting_structure": "a calculated one from the Open Quantum Materials Database"}, "ground_state": {"method": "r²SCAN", "program": "our DFT code", "energy_above_hull_meV_per_atom": 40, "magnetic_order": "none"}, "notes_on_the_results": {"notes": ["The supercell has 48 atoms, and its images lie 10.6 Å apart. In that cell, at one mean-value k-point, away from Γ, VASP relaxed three starting distortions with PBEsol, and then with r²SCAN the lowest that stayed localised and the likeliest that didn't. In r²SCAN, at that k-point, the undistorted cell's lowest empty orbital is 44% on Ga, 22% on S, 22% on Te and 11% on Cu, counting only what lies within spheres about the atoms, which would miss much of it if it is s-like. The electron's level is the energy of the lowest empty orbital of the distorted, neutral cell.", "A localised electron is only metastable, and costs 0.52 eV more than a free one at the conduction-band bottom. So the trapping energy is given as 0. Its level lies 0.03 eV above that edge, and the distortion costs 0.49 eV.", "31% of its orbital is on one Ga, with 22% in all on two S and 16% in all on two Te nearby. The Ga's 2 bonds to S, of 2.34 Å, lengthen by between 0.13 and 0.16 Å, and its 2 bonds to Te, of 2.62 Å, lengthen by 0.13 Å. The Ga moves 0.19 Å relative to those neighbours.", "These energies already include pydefect's correction for the cell's small size, mostly for the ions' polarisation beyond it. It lowers the electron's energy by 0.04 eV and deepens its level by 0.09 eV, but those parts depend on the supercell, and only the totals belong to the crystal. The correction uses a high-frequency permittivity of 9.6 to 10.0 by axis, and a static permittivity of 11.8 to 12.9 by axis."]}, "run_times": {"this_property": ["Our DFT code, r²SCAN single point (8 atoms, 60 k-points): 13 s on 4 vCPUs (AMD EPYC).", "Our DFT code, r²SCAN DFPT Γ-point phonons, permittivity and Born charges with their ground state (8 atoms, 128 k-points, further k-points of its own for the field's response): 3.0 min on 16 vCPUs (AMD EPYC).", "pydefect, finite-size charge corrections, 4 runs: 2 to 4 s each on 4 vCPUs (AMD EPYC), summing to 12 s."]}}